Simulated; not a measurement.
{"formula": "KErTe2", "space_group": "R-3m", "property": "Bader charges", "method": {"name": "r²SCAN+rVV10, with Bader's analysis of the density", "program": "our DFT code", "known_error": "In our tests on ten compounds of lanthanides with 4f in the core, our DFT code's charge on the lanthanide was 0.03 to 0.08 e higher than VASP's, and no other element's differed by more."}, "notes": ["A Bader charge is not an oxidation state: in a salt it's usually smaller, and in an alloy it also counts how the atoms share the space.", "Our own script averages the atoms' charges, and gives any maximum of the density on a bond between two like atoms of a non-metal or metalloid to those atoms.", "The values leave out spin–orbit coupling.", "The remaining notes are on the crystal's structure and ground state.", "Er is calculated as trivalent, with its 4f electrons held in the core, so their moment and levels are left out. Its PAW file is pslibrary's, regenerated with an added f projector that was set by agreement with VASP.", "The gap in r²SCAN+rVV10 is typically 20 to 30% too narrow, by our tests.", "With spin–orbit coupling a gap in r²SCAN+rVV10 is usually too narrow, so it needn't be nearer the real one than the gap without.", "The ground state's values with spin–orbit coupling are our DFT code's without it, plus the changes that VASP finds in r²SCAN, since our DFT code can't add it with our PAW files that hold 4f electrons in the core."], "caution": "The crystal's structure or ground state is in some doubt; see the notes after the results.", "values": {"mean_charges_e": {"K": 0.79, "Er": 1.81, "Te": -1.3}, "mean_basin_volumes_Å3": {"K": 22.1, "Er": 17.1, "Te": 48.9}}, "structure": {"cell": {"a": 4.42, "c": 24.286}, "sites": [["K", "3a", 0, 0, 0], ["Er", "3b", 0, 0, 0.5], ["Te", "6c", 0, 0, 0.2365]], "relaxed_in": "r²SCAN+rVV10", "starting_structure": "a measured one from the Crystallography Open Database"}, "ground_state": {"method": "r²SCAN+rVV10", "program": "our DFT code", "energy_above_hull_meV_per_atom": 0, "magnetic_order_without_4f_moments": "none"}, "notes_on_the_results": {"notes": ["The remaining notes are on the crystal's structure and ground state.", "The ground state's band edges weren't searched for again with spin–orbit coupling, so its gap with that may be too wide."]}, "run_times": {"this_property": ["Our DFT code, r²SCAN+rVV10 single point with Bader charges (4 atoms, 338 k-points): 12 s on 4 vCPUs (AMD EPYC)."]}}